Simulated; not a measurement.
{"formula": "Ti2PdPt", "space_group": "Cmmm", "property": "magnetic ordering temperature, exchange couplings and magnons", "method": {"name": "r²SCAN linear response, with a classical Monte Carlo", "program": "The DFT code and UppASD 6.0.2"}, "notes": ["The spins are turned slightly, with all the electrons free to relax, and the energy is mapped on E = −Σ J e·e over pairs of unit vectors, so a positive J favours parallel spins.", "The Curie–Weiss temperature is much rougher than an ordering temperature, and can have the wrong sign where couplings compete.", "A coupling's neighbours are the number of such pairs that an atom of its first site has, on average.", "The values leave out spin–orbit coupling.", "The remaining notes are on the crystal's structure and ground state.", "r²SCAN can give a metal moments that are too large, or that the real one lacks, and can choose the wrong order."], "caution": "Some of these results are doubtful; see the notes after them.", "values": {"neel_temperature_K": 143, "mean_field_temperature_K": 308, "curie_weiss_temperature_K": 240, "model_keeps_the_order": true, "magnon_bandwidth_meV": 570, "fastest_magnon_speed_km_per_s": 11, "mean_spins_with_what_they_induce_μB": {"Ti": 0.76}, "chief_couplings": [{"pair": "Ti–Ti", "distance_Å": 2.83, "neighbours": 4, "spins": "parallel", "J_meV": 26.3}, {"pair": "Ti–Ti", "distance_Å": 3.85, "neighbours": 2, "spins": "opposed", "J_meV": -2.2}, {"pair": "Ti–Ti", "distance_Å": 4.0, "neighbours": 4, "spins": "parallel", "J_meV": -5.1}, {"pair": "Ti–Ti", "distance_Å": 4.78, "neighbours": 2, "spins": "opposed", "J_meV": 0.37}, {"pair": "Ti–Ti", "distance_Å": 4.78, "neighbours": 4, "spins": "opposed", "J_meV": 0.21}, {"pair": "Ti–Ti", "distance_Å": 4.78, "neighbours": 2, "spins": "opposed", "J_meV": -0.18}, {"pair": "Ti–Ti", "distance_Å": 5.55, "neighbours": 4, "spins": "opposed", "J_meV": -0.8}, {"pair": "Ti–Ti", "distance_Å": 5.55, "neighbours": 4, "spins": "opposed", "J_meV": -0.4}, {"pair": "Ti–Ti", "distance_Å": 5.66, "neighbours": 4, "spins": "parallel", "J_meV": -3.5}]}, "structure": {"cell": {"a": 5.658, "b": 7.695, "c": 2.829}, "sites": [["Ti", "4e", 0.25, 0.25, 0], ["Pd", "2c", 0.5, 0, 0.5], ["Pt", "2d", 0, 0, 0.5]], "relaxed_in": "r²SCAN", "starting_structure": "a calculated one from the Alexandria database"}, "ground_state": {"method": "r²SCAN", "program": "dft", "energy_above_hull_meV_per_atom": 24, "magnetic_order": "antiferromagnetic"}, "notes_on_the_results": {"notes": ["In this calculation it is a metal.", "All of one atom's couplings add up to: Ti +79.6 meV. In such a sum each counts as positive where it favours this order. The model fades them out between 12 and 24 Å, and each sum is of the faded ones, though the chief couplings are given whole. In the model, parallel spins lie 8.8 meV per spin above this order, with the structure held.", "In the model this order is stable against every small turn, so no spiral, canting or other order lies lower.", "Moments this small change their size as they turn, which the model leaves out, so the temperatures may be wrong by a factor of two or more. Couplings that oppose this order cancel 41% of those that favour it. The Monte Carlo's figure is sensitive to errors in that share.", "The magnons are from linear spin-wave theory without anisotropy. The long waves' speed in the slowest direction couldn't be settled. The higher magnons would be broadened by the electrons' spin flips. The model holds these small moments at a fixed size, so its magnons may be far off.", "The response is on a k-mesh of 864 points, with a smearing of 0.1 eV.", "A metal's distant couplings converge slowly. In our test on 142 metals of up to 16 atoms, by the force theorem, a k-mesh 1.5 times as fine, with the couplings faded out by 36 Å, changed the mean-field temperature by a median 1%. It changed those stiffnesses and magnon speeds that we would give as values by a median 3%, and one in ten by over 14%, and it reversed the order's stability against small turns in 9 of the metals."]}, "run_times": {"this_property": ["r²SCAN single point (8 atoms, 120 k-points, spin-polarised, light settings): 9 s on 4 vCPUs (Intel Xeon).", "r²SCAN single point with exchange couplings (8 atoms, 864 k-points, spin-polarised): 14 min on 16 vCPUs (Intel Xeon).", "UppASD, classical Heisenberg Monte Carlo temperature scan with the model's ground state and spin waves (4 spins and 3,776 couplings per cell, supercells of some thousands of spins): 7.3 min on 4 vCPUs (AMD EPYC).", "Together these used 4.3 vCPU-hours."]}}